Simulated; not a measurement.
{"formula": "La5Fe3In2", "space_group": "I2_13", "property": "electric field gradients and quadrupole couplings", "method": {"name": "r²SCAN", "program": "dft", "known_error": "In our tests on 74 crystals, none a known magnet or with a U, 83 quadrupole couplings lay typically 10% from the measured ones, but small ones can be far off, and in four salts with nearly degenerate d orbitals Fe's Mössbauer splittings were mostly 1.6 to 3 times too large."}, "notes": ["The gradients are for atoms at rest. Vzz is the tensor's principal value of largest size. A coupling is the size of eQVzz/h, for the isotope's tabulated quadrupole moment Q (Stone, IAEA, INDC(NDS)-0833, 2021). A site's number counts its element's sites in the structure's order.", "Spin–orbit coupling is left out, which can move the gradients at and beside In. In our tests it moved some heavy elements' by next to nothing, and Bi's in Bi₂Se₃ by over half.", "The remaining notes are on the crystal's structure and ground state.", "r²SCAN puts the magnetic metals Cr, Fe and Co too low in energy beside many of their compounds, so one that has been made can seem unstable, most of all where that element is among its competing phases.", "r²SCAN can give a metal moments that are too large, or that the real one lacks, and can choose the wrong order."], "caution": "Some of these results are doubtful; see the notes after them.", "structure": {"cell": {"a": 10.239}, "sites": [["La", "8a", 0.1016, 0.1016, 0.1016], ["La", "12b", 0.437, 0, 0.25], ["Fe", "12b", 0.8706, 0, 0.25], ["In", "8a", 0.2946, 0.2946, 0.2946]], "relaxed_in": "r²SCAN", "starting_structure": "a guess, made by putting other elements into a known structure and scaling its cell"}, "values": {"sites": {"La1": {"Vzz_1e21_V_per_m2": -6.94, "asymmetry": 0.23, "isotope": "139La", "quadrupole_coupling_size_MHz": 34.6, "highest_NQR_line_MHz": 7.37}, "La2": {"Vzz_1e21_V_per_m2": 14.1, "asymmetry": 0.48, "isotope": "139La", "quadrupole_coupling_size_MHz": 70.3, "highest_NQR_line_MHz": 14.7}, "Fe": {"Vzz_1e21_V_per_m2": -5.86, "asymmetry": 0.4}, "In": {"Vzz_1e21_V_per_m2": 7.1, "asymmetry": 0.22, "Vzz_axis": "along ⟨111⟩", "isotope": "115In", "quadrupole_coupling_size_MHz": 132, "highest_NQR_line_MHz": 22.0}}}, "ground_state": {"method": "r²SCAN", "program": "dft", "energy_above_hull_meV_per_atom": 284, "magnetic_order": "antiferromagnetic"}, "notes_on_the_results": {"notes": ["By Löwdin's projections, In's p orbital along the axis of Vzz holds 0.82 electrons, and the two across it 0.86 each on average. These counts move charge from anions to cations, so they compare only between sites with like neighbours, and to about 0.03 electron. In our tests an imbalance of under 0.2 electron followed the gradient poorly.", "At La1, La2 and Fe, a coarser mesh of k-points may change the gradient by up to a quarter, or by 0.04 × 10²¹ V/m² where it is small.", "The gradients are those of the magnetic state, whose order, uneven filling of the orbitals or slight distortion can give a site a gradient or an asymmetry that the structure's symmetry forbids. Where it makes a site's atoms differ, the largest is given. Vzz runs from −6.94 to −6.13 at La1, from +10.2 to +14.1 at La2 and from −5.86 to +5.11 at Fe. An NQR line leaves out the hyperfine field of that order, which would split it.", "The remaining notes are on the crystal's structure and ground state.", "A non-collinear magnetic order, of which none was calculated, is likely to be lower.", "In its magnetic order, a distortion strains the crystal by up to 1.0% and shifts atoms by up to 0.05 Å, which is averaged out in the structure that is given."]}, "run_times": {"this_property": ["r²SCAN single point with electric field gradients, 2 runs (40 atoms, spin-polarised): 24 min (54 k-points) and 36 min (96 k-points) on 16 vCPUs (Intel Xeon).", "r²SCAN single point (40 atoms, 108 k-points, spin-polarised): 50 min on 16 vCPUs (Intel Xeon).", "Together these used 29 vCPU-hours."]}}